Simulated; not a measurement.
{"property": "how strain changes a hop's barrier", "host": "θ-Al2O3", "formula": "Al2O3", "defect": "an interstitial Mg", "symbol": "Mg_i", "method": "Plane-wave PAW DFT, in a supercell of 190 sites with one k-point away from Γ, Gaussian smearing of 0.01 eV and no symmetry, at 0 K and without vibrations, dispersion or spin–orbit coupling. The starts are the lowest form and the highest saddle of the lowest path for long-range travel that a search with elastic bands had found in r²SCAN, without strain and with an older build. r²SCAN relaxed the atoms to 0.005 eV/Å without strain, and to 0.01 at each strain of the series. The saddle, to twice those forces, came from a minimum-mode search that tested its curvature and order once but not its ends, and was mostly followed by relaxations across that mode and our own Newton steps along it. HSE06 and PBEsol each moved the atoms again, without strain. Each method has its own lattice and elastic constants, and its cutoff's middle is 570 eV in r²SCAN, 510 eV in HSE06 and 510 eV in PBEsol. Each relaxed cell was searched for lower electronic states. A strained one starts from the unstrained structure and magnetic order, so another form may come lower under strain. Dipoles come from the stress less the perfect supercell's, averaged over the defect's own symmetry. Charged formation energies have Kumagai and Oba's correction, with r²SCAN's static permittivity and its slope in the strain. Their dipoles take the band edge's own slope, in place of the program's estimated offset. A barrier is a plain difference of energies.", "known_error": "This kind missed its check against measurements. The main methods missed five measured migration volumes, all small, by 93% of their mean size on average. Only one was in a host with a gap, germanium, where r²SCAN has the right sign but over twice the size. No saddle's anisotropy was checked. A migration volume can depend on the supercell's size, mostly in oxides and Ge. In r²SCAN a larger supercell changed 13 of 77 migration volumes by over 10% and 0.5 Å³, with a median of 19% among those. Ten of them were among the 32 in oxides, and two among the five in Ge.", "definitions": "Strain and stress are positive in tension. The conventional cell's a lies along x and its b in the plane of x and y, and tensors are listed as xx, yy, zz, yz, xz and xy. The elastic dipole is minus the formation energy's slope in the strain, with the atoms' chemical potentials fixed. The relaxation volume is that energy's slope in the pressure, where 1 Å³ is 6.24 meV/GPa. It's the crystal's change of volume at a fixed number of sites. An atom's listed neighbours are only its nearest, and may leave out bonds that are over about a tenth longer. A charged defect's values depend on where its electrons go, and have the Fermi level tied to the valence band's top unless they name the conduction band. Where a strain splits either edge, dipoles and slopes take its mean. The barrier is the saddle's energy over the lowest form's, which needn't lie beside it, and leaves out the defect's formation. The migration dipole is the saddle's less the mean over the lowest form's orientations, and a positive migration volume means that pressure raises the barrier. Under biaxial strain the crystal is a film on the named plane with a free face, and under uniaxial stress a bar along the named direction with free sides, both by linear elasticity.", "notes": ["Another form lay within 0.15 eV of the lowest, and could fall below it under strain.", "This charge needn't be the stable one at a given Fermi level.", "The series changes the barrier by more than the margin at which the search met another saddle on this path and another path's top. No such rival was strained, so at the larger strains this needn't be the barrier to travel.", "Without strain, one such path runs only along one line, or any equivalent one, and the search found none as low that spreads further.", "At a biaxial strain of -2% in r²SCAN, the lowest form may have changed its form, as an atom moved 0.89 Å.", "At a biaxial strain of -1% in r²SCAN, the lowest form may have changed its form, as an atom moved 0.86 Å and its energy is 22 meV higher than the stresses account for.", "At a biaxial strain of -2% in r²SCAN, the saddle may have changed its form, as an atom moved 0.42 Å."], "host_crystal": {"space_group": "C2/m", "a_b_c_Å": {"r²SCAN": [11.809, 2.91, 5.621], "HSE06": [11.802, 2.908, 5.615], "PBEsol": [11.814, 2.919, 5.635]}, "β_in_r²SCAN_degrees": 104.1, "volume_per_atom_Å3": {"r²SCAN": 9.37, "HSE06": 9.35, "PBEsol": 9.42}, "bulk_modulus_GPa": {"r²SCAN": 203, "HSE06": 203, "PBEsol": 190}, "elastic_constants_in_r²SCAN_GPa": {"C11": 298, "C12": 123, "C13": 147, "C15": -30, "C22": 428, "C23": 71, "C25": 16, "C33": 444, "C35": 17, "C44": 83, "C46": 23, "C55": 113, "C66": 133}, "band_gap_eV": {"r²SCAN": 5.57, "HSE06": 6.6, "PBEsol": 4.55}, "gap_under_pressure_meV_per_GPa": {"r²SCAN": 44.9, "HSE06": 45.4, "PBEsol": 44.9}}, "lowest_form": {"charge": 2, "net_spin_μB": 0, "structure_in_r²SCAN": {"point_group_within_0.1_Å": "1", "in_words": "One Mg lies between the sites, with 3 O at 1.86 to 1.92 Å, 1 O at 2.12 Å and 3 Al at 2.45 to 2.59 Å. One Al lies between the sites, with 4 O at 1.74 to 1.85 Å, 1 O at 2.07 Å and 1 Al at 2.40 Å. A site of Al, which in the perfect crystal has 4 neighbours at a mean 1.76 Å, is empty, with 3 O at 1.69 to 1.82 Å and 1 O at 2.00 Å from its middle. The host's other largest moves are Al by 0.34 Å.", "nearest_atoms_Å": ["Al 1.14 0.37 -0.46", "Mg -1.11 -0.63 0.12", "O 0.90 -1.13 0.54", "O 1.00 1.72 0.62", "O -0.35 0.26 -1.41", "O 2.97 0.25 -0.19", "O -1.50 0.28 1.71", "O -2.91 -1.15 -0.21", "O 1.78 1.57 -2.03", "Al 2.98 0.23 -1.99", "Al 0.14 -2.73 0.35", "Al -3.31 0.34 1.09"]}, "Bader_charges_and_volumes_in_r²SCAN": "Mg +1.74 e and 4.4 Å³; Al +2.58 e and 3.0 Å³; the perfect host's Al +2.59 e and 3.3 Å³; the perfect host's O -1.73 e and 13.4 Å³", "elastic_dipole_eV": {"r²SCAN": [21.3, 5.7, 16.6, 1.1, -3.0, -2.4], "HSE06": [21.3, 5.4, 16.7, 1.0, -2.8, -2.4], "PBEsol": [18.4, 4.1, 17.6, 0.9, -3.0, -2.1]}, "relaxation_volume_Å3": {"r²SCAN": 11.9, "HSE06": 11.9, "PBEsol": 11.5}, "relaxation_volume_with_the_Fermi_level_at_the_conduction_band_Å3": {"r²SCAN": 26.3, "HSE06": 26.5, "PBEsol": 25.9}}, "saddle": {"charge": 2, "net_spin_μB": 0, "structure_in_r²SCAN": {"point_group_within_0.1_Å": "1", "in_words": "One Mg lies between the sites, with 5 O at 1.91 to 2.12 Å and 3 Al at 2.51 to 2.67 Å. One Al lies between the sites, with 4 O at 1.72 to 1.88 Å and 1 Al at 2.45 Å. A site of Al, which in the perfect crystal has 4 neighbours at a mean 1.76 Å, is empty, with 4 O at 1.64 to 1.95 Å from its middle. The host's other largest moves are Al by 0.75 Å and O by 0.34 Å.", "nearest_atoms_Å": ["Al 1.09 0.52 -0.44", "Mg -1.06 -0.84 0.14", "O 0.93 -0.98 0.56", "O 1.01 1.86 0.62", "O -0.37 0.29 -1.41", "O 2.94 0.34 -0.23", "O -2.90 -1.10 -0.26", "O -1.47 0.32 1.61", "O -1.29 -2.48 1.47", "Al 2.94 0.31 -2.03", "Al 0.68 -2.65 0.08", "Al -3.26 0.40 1.00", "O 2.73 -2.59 -0.19"]}, "Bader_charges_and_volumes_in_r²SCAN": "Mg +1.74 e and 4.3 Å³; Al +2.58 e and 3.1 Å³", "elastic_dipole_eV": {"r²SCAN": [21.7, 10.2, 16.6, 1.9, -1.2, -1.4], "HSE06": [21.6, 10.1, 16.5, 1.9, -0.9, -1.4], "PBEsol": [19.8, 8.9, 16.8, 1.6, -0.8, -1.3]}, "relaxation_volume_Å3": {"r²SCAN": 13.2, "HSE06": 13.2, "PBEsol": 13.2}, "relaxation_volume_with_the_Fermi_level_at_the_conduction_band_Å3": {"r²SCAN": 27.6, "HSE06": 27.7, "PBEsol": 27.6}}, "hop": {"largest_moves_between_its_ends": "Al by (0.9, -0.1, -0.7) Å", "barrier_eV": {"r²SCAN": 0.51, "HSE06": 0.48, "PBEsol": 0.44}, "migration_dipole_eV": {"r²SCAN": [0.5, 4.6, 0.1, 1.9, 1.8, -1.4], "HSE06": [0.4, 4.7, -0.1, 1.9, 1.9, -1.4], "PBEsol": [1.4, 4.9, -0.7, 1.6, 2.2, -1.3]}, "migration_volume_Å3": {"r²SCAN": 1.3, "HSE06": 1.3, "PBEsol": 1.7}, "slopes_of_the_barrier": {"meV_per_%_of_biaxial_strain": {"(0 0 1)": {"r²SCAN": -54, "HSE06": -55, "PBEsol": -72}}, "meV_per_%_of_strain_under_uniaxial_stress": {"[1 0 0]": {"r²SCAN": 1, "HSE06": 1, "PBEsol": -13}}}, "classical_rates_with_an_assumed_prefactor_of_1e13_per_s": {"at_400_°C": {"log10_of_hops_per_s": {"r²SCAN": 9.2, "HSE06": 9.4, "PBEsol": 9.7}, "factor_at_1_GPa_of_pressure": {"r²SCAN": 0.87, "HSE06": 0.87, "PBEsol": 0.83}, "range_of_the_methods_in_decades": 0.5}}}, "agreement_of_the_methods": "Each of the defect's volumes and slopes has 3 methods. Of the 7 that aren't close to zero, they differ on the sign of 1 (the uniaxial slope for the barrier on [1 0 0]), and their range is a median 3% of the largest size.", "series_in_r²SCAN": {"hydrostatic_pressure": {"volume_change_%": [-1.5, 0.0, 1.5], "pressure_GPa": [3.14, 0.0, -2.97], "lowest_form": {"mean_distance_from_Mg_to_its_3_nearest_O_Å": [1.888, 1.897, 1.906]}, "saddle": {"mean_distance_from_Mg_to_its_5_nearest_O_Å": [1.996, 2.005, 2.015]}, "barrier_eV": [0.536, 0.509, 0.485]}, "biaxial_strain_on_(0 0 1)": {"strain_%": [-2.0, -1.0, 0.0, 1.0, 2.0], "stress_GPa": [-8.51, -4.3, 0.0, 4.27, 8.45], "volume_change_per_unit_strain": 1.5, "lowest_form": {"mean_distance_from_Mg_to_its_3_nearest_O_Å": [1.93, 1.913, 1.897, 1.908, 1.918]}, "saddle": {"mean_distance_from_Mg_to_its_5_nearest_O_Å": [1.995, 1.997, 2.005, 2.015, 2.026]}, "barrier_eV": [0.962, 0.677, 0.509, 0.465, 0.435]}, "uniaxial_stress_along_[1 0 0]": {"strain_%": [-1.0, 0.0, 1.0], "stress_GPa": [-2.09, 0.0, 2.14], "volume_change_per_unit_strain": 0.45, "lowest_form": {"mean_distance_from_Mg_to_its_3_nearest_O_Å": [1.893, 1.897, 1.9]}, "saddle": {"mean_distance_from_Mg_to_its_5_nearest_O_Å": [2.001, 2.005, 2.011]}, "barrier_eV": [0.514, 0.509, 0.512]}}, "run_times": ["r²SCAN relaxation and search for lower states of the perfect supercell, in the DFT code (190 atoms): 121 s on 8 vCPUs (AMD EPYC).", "r²SCAN relaxation and search for lower states, in the DFT code (191 atoms): 255 s on 8 vCPUs (AMD EPYC 9755).", "r²SCAN relaxations and searches for lower states under strain of the perfect supercell, in the DFT code, 3 runs (190 atoms): 175 to 450 s each on 8 vCPUs (AMD EPYC).", "r²SCAN relaxations and searches for lower states under strain, in the DFT code (191 atoms): 1,795 s on 8 vCPUs (AMD EPYC 9755).", "r²SCAN saddle search and search for lower states, in the DFT code (191 atoms): 977 s on 8 vCPUs (AMD EPYC 9755).", "r²SCAN saddle searches and searches for lower states under strain, in the DFT code (191 atoms): 1,902 s on 8 vCPUs (AMD EPYC 9755).", "HSE06 relaxation and search for lower states of the perfect supercell, in the DFT code (190 atoms): 25 s on one H200.", "HSE06 relaxation and search for lower states, in the DFT code (191 atoms): 1,584 s on 8 vCPUs (Intel Xeon).", "HSE06 saddle search and search for lower states, in the DFT code (191 atoms): 2,469 s on 8 vCPUs (Intel Xeon).", "PBEsol relaxation and search for lower states of the perfect supercell, in the DFT code (190 atoms): 55 s on 8 vCPUs (AMD EPYC).", "PBEsol relaxation and search for lower states, in the DFT code (191 atoms): 219 s on 8 vCPUs (Intel Xeon).", "PBEsol saddle search and search for lower states, in the DFT code (191 atoms): 219 s on 8 vCPUs (Intel Xeon)."]}